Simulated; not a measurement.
{"formula": "BiNb3O9", "space_group": "P2_1/m", "property": "point defect", "of": {"defect": "O vacancy", "site": ["O", "2e", 0.0887, 0.25, 0.9833]}, "method": {"name": "r²SCAN supercell at one k-point, searched from several starting structures in PBEsol, corrected for its size, and set against HSE06's band edges", "program": "VASP 6.6.1, with our DFT code for the band edges and the permittivity, and pydefect 0.10.1 for the correction", "known_error": "Seven anion vacancies' levels were 0.6 eV from measured ones on average; formation energies were 0.5 eV off for Schottky and Frenkel pairs, nearly all in halides, and a like calculation of neutral oxygen vacancies was 0.8 eV off."}, "notes": ["The band edges are HSE06's, by our DFT code, 3.4 eV apart. Aligned by the mean electrostatic potential, HSE06's valence-band top lies 0.52 eV below r²SCAN's, and its conduction-band bottom 0.31 eV above r²SCAN's, whose gap is 2.60 eV with the supercell's settings. These values leave out spin–orbit coupling, which narrows the ground state's gap by 0.05 eV. Unless it is said below, a deep level stays put while those edges move, so its depth changes by that edge's shift."], "caution": "Some of these results are doubtful; see the notes after them.", "values": {"stable_charges": null, "transition_levels": null, "formation_energy_with_fermi_level_at_valence_band_top_eV": null, "formation_energy_with_fermi_level_in_mid_gap_eV": null}, "structure": {"cell": {"a": 5.379, "b": 7.533, "c": 8.259, "beta": 92.17}, "sites": [["Bi", "2e", 0.0384, 0.25, 0.4396], ["Nb", "2a", 0, 0, 0], ["Nb", "4f", 0.4756, 0.0073, 0.701], ["O", "2e", 0.0887, 0.25, 0.9833], ["O", "2e", 0.3471, 0.25, 0.6593], ["O", "2e", 0.4348, 0.25, 0.3108], ["O", "4f", 0.1556, 0.5569, 0.7885], ["O", "4f", 0.2651, 0.5386, 0.4662], ["O", "4f", 0.3201, 0.552, 0.1214]], "relaxed_in": "r²SCAN", "starting_structure": "a calculated one from the Alexandria database"}, "ground_state": {"method": "r²SCAN", "program": "our DFT code", "energy_above_hull_meV_per_atom": 13, "magnetic_order": "none"}, "notes_on_the_results": {"notes": ["The perfect crystal gains by a distortion that a defect or a carrier set off in another calculation, so it is probably unstable at 0 K, and these numbers are for the undistorted form.", "Charges from +2 to 0 were calculated, in a supercell of 104 atoms whose images lie 11.2 Å apart. There, at one mean-value k-point, away from Γ, VASP relaxed eight defect structures with PBEsol, and then, with r²SCAN, the best at each charge that the defect held. A relaxation stops, often at its first step in the second functional, once it is predicted to gain under 4 meV more in the first or 8 meV in the second, and that gain is counted. One that runs out of steps may have up to 50 meV left. The size correction (after Kumagai and Oba) uses a static permittivity taken as 90 to over 200 by axis. In our DFT code's perturbation theory with r²SCAN a polar vibration is imaginary, at 220i cm⁻¹, so the crystal has no static permittivity of its own, and that vibration is taken as real and very soft. Of three sites it is on the one that is lowest at a charge of +2, by 0.52 and 1.04 eV in PBEsol. Its other charges were started only there, and on another site its levels may differ. Of the six sites that O has, only three were calculated.", "In our DFT code's perturbation theory with r²SCAN a polar vibration at Γ is imaginary, at 220i cm⁻¹, so the crystal would distort, unless zero-point motion or heat holds it. The numbers below are for its undistorted form, and may include some of that distortion's gain. Any correction for the cell's size uses a stand-in for its permittivity. So they are printed only as calculated, and, whatever is said below, none counts as a value.", "As the Fermi level rises through the gap, the defect's charge goes from +2 to +1, then 0. (+2/+1) is shallow: no deeper state of its electron was found, and a hydrogen-like model with a calculated band mass of 1.1 free-electron masses binds it by under 0.01 eV. (+1/0) is shallow: no deeper state of its electron was found, and a hydrogen-like model with a calculated band mass of 1.1 free-electron masses binds it by under 0.01 eV. No negative state was found to be stable in the gap.", "At a charge of +2, its 2 nearest Nb (at first 1.95 Å away) move about 0.35 Å outwards.", "Formation energy: −1.02 eV with the Fermi level in mid-gap (−4.46 eV at the valence-band top and 2.41 eV at the conduction-band bottom), under the conditions of growth that favour the defect most, with a chemical potential, counted from the element at 0 K, of −2.48 eV for O, in equilibrium with elemental Bi, solid Nb₂O₅ from the Materials Project and solid BiNbO₄ from the Materials Project. Under the conditions that favour it least, it costs 1.38 eV more. Where the energy is below zero, the defect would form until it had moved the Fermi level. These energies put the crystal 13 meV per atom above its competing phases of other formulas, which is within the functional's error, so it is taken as level with them, which narrows the chemical potentials' range or fixes them.", "No run was made at a negative charge, since the search stops where PBEsol shows no level of the defect's own for more electrons, so such a state isn't ruled out.", "The remaining notes are on the crystal's structure and ground state.", "Without spin–orbit coupling, a wide gap in r²SCAN of an oxide of Bi is typically within about 10% of the measured edge of absorption."]}, "run_times": {"this_property": ["Our DFT code, HSE06 single point with band energies (26 atoms, 36 k-points, bands at 2 k-points): 2.6 min on 16 vCPUs (AMD EPYC).", "Our DFT code, r²SCAN single point with band energies (26 atoms, 72 k-points, bands at 4 k-points): 9 s on 16 vCPUs (AMD EPYC).", "Our DFT code, r²SCAN DFPT Γ-point phonons, permittivity and Born charges with their ground state (26 atoms, 48 k-points, further k-points of its own for the field's response): 95 s on 16 vCPUs (AMD EPYC).", "pydefect, finite-size charge corrections, 9 runs: 2 to 9 s each on 4 vCPUs (AMD EPYC), summing to 39 s.", "Its runs, timed or not, include those on the perfect crystal, and any on an element, but not those behind its hull of competing phases."]}}